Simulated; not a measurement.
{"case": "Zn in place of Ga or In at the interface of In₀.₂₅Ga₀.₇₅N on GaN(0001)", "method": "The results below are calculated by density functional theory, and not measured. Each follows the name of its functional. The learned potential PET-MAD relaxed 103 starting structures. From its lowest and displacements of the best, r²SCAN in our DFT code (PAW, 500 eV, Gaussian smearing of 0.1 eV) relaxed 22 to 0.02 eV/Å on a shifted 4×4 k-mesh, and gave the listed sites' values on 10×10. The cell keeps the clean superlattice's size. HSE06, also in our DFT code, ran on the whole cell at r²SCAN's structures. Its value is its difference from r²SCAN on 4×4, added to r²SCAN's. Taking that on 3×3 instead moves the energies and shifts that are given by up to 0.03 eV. For 2 of HSE06's sites our DFT code warned that a state with a gap or unpaired electrons might lie lower, which wasn't pursued. Band edges are the bulk crystal's in the same functional, placed in the cell by the potential at its atoms. A site has spin only where a moment is given, but HSE06 also allows it on the others that have no wide gap. Nothing has spin–orbit coupling.", "check_against_measurements": "Eight partition energies, of B, P and As between Si or Ge and SiGe and of Be and Zn at junctions on GaAs and InP, were compared with values worked out from measured concentrations, after scaling to the measured alloy where that differed. r²SCAN had the preferred side right in all eight and missed them by 0.05 eV (root mean square), and HSE06 by 0.07 eV, against 0.12 eV for guessing no preference. Arsenic was tested only against Ge, and the values on Si are means over two ordered alloys, of which that with 25% Ge gave P no preference. No measurement tested the segregation energies to the interface itself, the shifts, the offsets, any interstitial, any other dopant or host, or any other sort of junction.", "numerical_checks": "In 13 cases at such junctions, r²SCAN single points in VASP came within 0.02 eV of our DFT code's for one segregation energy each and any shift, and a finer k-mesh moved those by up to 0.02 eV. A longer search found no lower site for that energy. In eight more, with Li, Na, Cu, Br, Tl, Pb, Sc and Cd, r²SCAN in VASP came within 0.03 eV.", "limits": "This is one ordered interface at 0 K, with one dopant atom in each cell. It has no steps, dislocations, vacancies, clusters or second phases, which can dominate a real sample, and nothing tests whether so much of the dopant would dissolve.", "interface": "Calculated figures here are r²SCAN's, unless another method is named. The cell is a coherent (0001) superlattice of 23 Å of GaN and 24 Å of In₀.₂₅Ga₀.₇₅N, in the wurtzite structure, at r²SCAN's lattice constant of GaN (a = 3.183 Å). The In₀.₂₅Ga₀.₇₅N is compressed by 2.8% in the plane. The In₀.₂₅Ga₀.₇₅N is an ordered stand-in for the random alloy, in which every N has one In and three Ga neighbours. The two interfaces have opposite polarisation charges, and the doped one, in the cell's middle, has the In₀.₂₅Ga₀.₇₅N on the Ga-polar face. In the clean cell no carriers screen those charges, so an electron's energy changes by +0.24 eV/nm upwards through the GaN and by −0.24 through the In₀.₂₅Ga₀.₇₅N. These fields depend on the layers' thicknesses, and a dopant's carriers can screen them. The atoms and the period were relaxed in r²SCAN from the ideal lattice's sites. No intermixed or stepped interface was tried, and there are no dislocations.", "definitions": "The segregation energy is that of the cell with Zn on the lowest site found at the interface, less that with it on the lowest found in one side's interior, both in place of Ga or In. It is negative where the dopant prefers the interface, which reaches from about 3.8 Å under the boundary to 2.7 Å over it. The boundary is the height at which GaN, below, meets In₀.₂₅Ga₀.₇₅N. The energies in sites count from that lowest site at the interface. Every cell is neutral and has one dopant, so in an interior too the dopants form a sheet. Its carriers can pass to the other side, 1 to 2 nm away, so that reference isn't a bulk crystal's at a set Fermi level. The shift is the rise that the dopant gives to the bands of In₀.₂₅Ga₀.₇₅N against those of GaN, from the electrostatic potential at each side's deep atoms, followed along its slope to the boundary. Only one of the cell's two interfaces is doped. An offset is the edge of In₀.₂₅Ga₀.₇₅N less that of GaN. Sites that replace different atoms are compared at the chemical potentials that the crystals GaN and InGa₃N₄ set. It wasn't tried in place of N or as an interstitial, where it may lie lower.", "warnings": ["There is no value at a lower density, so how far the results are from a lone dopant's is untested.", "Some of these results are doubtful; see the notes after them."], "dopant_density_in_1e14_per_cm2": 2.85, "segregation_energy_eV": {"from the interior of GaN": {"r2SCAN": -0.09, "HSE06": -0.13}, "from the interior of In₀.₂₅Ga₀.₇₅N": {"r2SCAN": 0.05, "HSE06": 0.03}}, "band_offset_shift_eV": {"r2SCAN": 0.03, "HSE06": 0.15}, "lowest_site_at_the_interface": {"relaxed_in": "r2SCAN", "place": "the second atomic layer of In₀.₂₅Ga₀.₇₅N", "sort": "in place of Ga", "height_over_the_boundary_A": 1.7, "neighbours": "4 N at 1.98 to 2.01 Å, 2 Ga at 3.17 Å and 2 In at 3.18 Å", "replaces_atom": 77, "moment_muB": {"r2SCAN": 0.4}}, "partition_energy_eV": {"inside In₀.₂₅Ga₀.₇₅N less inside GaN": {"r2SCAN": -0.14, "HSE06": -0.15}}, "band_offsets_eV": {"r2SCAN": {"clean": {"valence": 0.21, "conduction": -0.57}, "doped": {"valence": 0.24, "conduction": -0.54}}, "HSE06": {"clean": {"valence": 0.21, "conduction": -0.6}, "doped": {"valence": 0.36, "conduction": -0.45}}}, "sites": [{"relaxed_in": "r2SCAN", "place": "the interior of GaN", "sort": "in place of Ga", "height_over_the_boundary_A": -11.3, "neighbours": "4 N at 1.99 to 2.01 Å", "replaces_atom": 37, "counts_as_the_interface": false, "energy_eV": {"r2SCAN": 0.09, "HSE06": 0.13}}, {"relaxed_in": "r2SCAN", "place": "the fifth atomic layer of GaN", "sort": "in place of Ga", "height_over_the_boundary_A": -6.1, "neighbours": "4 N at 1.99 to 2.01 Å", "replaces_atom": 53, "counts_as_the_interface": false, "energy_eV": {"r2SCAN": 0.09}}, {"relaxed_in": "r2SCAN", "place": "the third atomic layer of GaN", "sort": "in place of Ga", "height_over_the_boundary_A": -3.5, "neighbours": "4 N at 2.00 to 2.01 Å", "replaces_atom": 63, "counts_as_the_interface": true, "energy_eV": {"r2SCAN": 0.07}, "band_offset_shift_eV": {"r2SCAN": null}}, {"relaxed_in": "r2SCAN", "place": "the first atomic layer of GaN", "sort": "in place of Ga", "height_over_the_boundary_A": -0.9, "neighbours": "4 N at 2.01 to 2.02 Å", "replaces_atom": 71, "counts_as_the_interface": true, "energy_eV": {"r2SCAN": 0.02, "HSE06": 0.06}, "band_offset_shift_eV": {"r2SCAN": null, "HSE06": null}}, {"relaxed_in": "r2SCAN", "place": "the second atomic layer of In₀.₂₅Ga₀.₇₅N", "sort": "in place of Ga", "height_over_the_boundary_A": 1.7, "neighbours": "4 N at 1.98 to 2.01 Å, 2 Ga at 3.17 Å and 2 In at 3.18 Å", "replaces_atom": 77, "moment_muB": {"r2SCAN": 0.4}, "counts_as_the_interface": true, "energy_eV": {"r2SCAN": 0.0, "HSE06": 0.0}, "band_offset_shift_eV": {"r2SCAN": 0.03, "HSE06": 0.15}}, {"relaxed_in": "r2SCAN", "place": "the second atomic layer of In₀.₂₅Ga₀.₇₅N", "sort": "in place of In", "height_over_the_boundary_A": 1.7, "neighbours": "4 N at 2.01 to 2.02 Å", "replaces_atom": 79, "counts_as_the_interface": true, "energy_eV": {"r2SCAN": 0.03}, "band_offset_shift_eV": {"r2SCAN": null}}, {"relaxed_in": "r2SCAN", "place": "the interior of In₀.₂₅Ga₀.₇₅N", "sort": "in place of In", "height_over_the_boundary_A": 12.5, "neighbours": "4 N at 2.02 to 2.04 Å", "replaces_atom": 111, "counts_as_the_interface": false, "energy_eV": {"r2SCAN": 0.06}}, {"relaxed_in": "r2SCAN", "place": "the interior of In₀.₂₅Ga₀.₇₅N", "sort": "in place of Ga", "height_over_the_boundary_A": 12.5, "neighbours": "4 N at 1.98 to 2.00 Å, 2 Ga at 3.13 Å and 2 In at 3.18 Å", "replaces_atom": 109, "counts_as_the_interface": false, "energy_eV": {"r2SCAN": -0.05, "HSE06": -0.03}}], "change_in_an_electrons_potential_energy": {"about": "In r²SCAN, with the dopant on that lowest site: the median over the other atoms in slices of 4 Å, against the deep atoms of GaN.", "height_over_the_boundary_A": [-22, -18, -14, -10, -6, -2, 2, 6, 10, 14, 18, 22], "eV": [0.0, 0.0, 0.0, 0.0, 0.0, 0.0, -0.06, 0.03, 0.02, 0.01, 0.01, 0.01]}, "why_null": ["For a shift in sites: the doped cell has a partly filled band or bent bands, so that the shift depends on where it's read."], "structures": {"about": "Cartesian positions in Å, both relaxed in r²SCAN. The doped one has the lowest site at the interface, and began from PET-MAD's relaxed structure. Atoms count from 1.", "cell": [[6.3656, 0.0, 0.0], [-3.1828, 5.5127, 0.0], [0.0, 0.0, 47.6252]], "boundary_z": 23.07, "clean": ["N 0.000 1.827 0.677", "N -1.602 4.600 0.676", "N 3.183 1.838 0.812", "N 1.601 4.600 0.677", "Ga 1.579 0.912 1.369", "Ga 4.786 0.912 1.369", "Ga 0.000 3.675 1.312", "Ga 3.182 3.690 1.369", "N 1.584 0.915 3.312", "N 4.781 0.915 3.312", "N 0.000 3.676 3.276", "N 3.182 3.684 3.312", "Ga 0.000 1.843 3.950", "Ga -1.588 4.592 3.950", "Ga 3.183 1.838 3.939", "Ga 1.587 4.592 3.950", "N 0.000 1.841 5.897", "N -1.589 4.593 5.897", "N 3.182 1.838 5.890", "N 1.588 4.593 5.897", "Ga 1.592 0.920 6.538", "Ga 4.773 0.920 6.538", "Ga -0.001 3.676 6.546", "Ga 3.182 3.675 6.538", "N 1.591 0.919 8.487", "N 4.774 0.919 8.487", "N -0.001 3.676 8.492", "N 3.182 3.676 8.487", "Ga 0.000 1.838 9.133", "Ga -1.593 4.595 9.133", "Ga 3.182 1.838 9.132", "Ga 1.591 4.595 9.133", "N -0.001 1.838 11.081", "N -1.592 4.595 11.081", "N 3.182 1.838 11.080", "N 1.591 4.595 11.081", "Ga 1.591 0.919 11.726", "Ga 4.773 0.919 11.726", "Ga -0.001 3.676 11.726", "Ga 3.182 3.675 11.726", "N 1.591 0.919 13.674", "N 4.773 0.919 13.674", "N -0.001 3.676 13.675", "N 3.182 3.675 13.674", "Ga -0.001 1.837 14.319", "Ga -1.593 4.595 14.319", "Ga 3.182 1.838 14.320", "Ga 1.591 4.595 14.319", "N -0.002 1.837 16.267", "N -1.594 4.595 16.267", "N 3.181 1.838 16.268", "N 1.591 4.595 16.267", "Ga 1.590 0.919 16.914", "Ga 4.772 0.919 16.914", "Ga -0.002 3.676 16.907", "Ga 3.181 3.675 16.914", "N 1.590 0.919 18.863", "N 4.772 0.919 18.864", "N -0.002 3.675 18.853", "N 3.181 3.675 18.863", "Ga -0.002 1.843 19.503", "Ga -1.589 4.592 19.503", "Ga 3.181 1.838 19.513", "Ga 1.585 4.592 19.504", "N -0.002 1.847 21.450", "N -1.586 4.589 21.450", "N 3.181 1.838 21.468", "N 1.581 4.589 21.450", "Ga 1.579 0.913 22.090", "Ga 4.782 0.913 22.090", "Ga -0.002 3.675 22.125", "Ga 3.181 3.687 22.090", "N 1.507 0.871 24.020", "N 4.854 0.871 24.020", "N -0.002 3.675 24.101", "N 3.180 3.769 24.020", "Ga -0.002 1.816 24.722", "Ga -1.612 4.604 24.722", "In 3.181 1.837 24.815", "Ga 1.608 4.604 24.722", "N -0.002 1.739 26.676", "N -1.678 4.642 26.676", "N 3.181 1.837 26.949", "N 1.674 4.642 26.676", "Ga 1.552 0.896 27.436", "Ga 4.810 0.896 27.436", "In -0.002 3.674 27.480", "Ga 3.181 3.719 27.436", "N 1.494 0.863 29.384", "N 4.869 0.863 29.384", "N -0.001 3.674 29.625", "N 3.182 3.785 29.384", "Ga -0.001 1.798 30.142", "Ga -1.627 4.613 30.142", "In 3.182 1.837 30.155", "Ga 1.625 4.613 30.143", "N -0.001 1.730 32.087", "N -1.685 4.647 32.087", "N 3.182 1.837 32.310", "N 1.684 4.647 32.087", "Ga 1.559 0.900 32.838", "Ga 4.805 0.900 32.838", "In -0.001 3.675 32.864", "Ga 3.182 3.711 32.838", "N 1.499 0.866 34.784", "N 4.866 0.866 34.784", "N 0.000 3.675 35.015", "N 3.182 3.782 34.784", "Ga 0.000 1.800 35.537", "Ga -1.625 4.613 35.536", "In 3.183 1.838 35.562", "Ga 1.624 4.613 35.536", "N 0.000 1.731 37.482", "N -1.685 4.648 37.482", "N 3.183 1.838 37.712", "N 1.684 4.648 37.482", "Ga 1.559 0.901 38.235", "Ga 4.806 0.901 38.235", "In 0.000 3.676 38.259", "Ga 3.182 3.713 38.235", "N 1.500 0.867 40.180", "N 4.865 0.867 40.180", "N 0.000 3.676 40.410", "N 3.183 3.781 40.180", "Ga 0.000 1.800 40.930", "Ga -1.625 4.614 40.930", "In 3.183 1.839 40.966", "Ga 1.625 4.614 40.930", "N 0.000 1.730 42.874", "N -1.685 4.649 42.874", "N 3.183 1.838 43.121", "N 1.685 4.649 42.874", "Ga 1.553 0.898 43.634", "Ga 4.812 0.898 43.634", "In 0.000 3.676 43.645", "Ga 3.183 3.720 43.634", "N 1.487 0.859 45.581", "N 4.878 0.859 45.581", "N 0.000 3.676 45.788", "N 3.183 3.797 45.581", "Ga 0.000 1.813 46.339", "Ga -1.613 4.607 46.339", "In 3.183 1.838 46.310", "Ga 1.613 4.607 46.339"], "doped": ["N -0.001 1.825 0.676", "N -1.602 4.598 0.676", "N 3.182 1.836 0.811", "N 1.601 4.598 0.676", "Ga 1.579 0.910 1.367", "Ga 4.786 0.910 1.367", "Ga -0.001 3.674 1.309", "Ga 3.182 3.688 1.367", "N 1.584 0.915 3.309", "N 4.781 0.915 3.309", "N 0.000 3.675 3.273", "N 3.183 3.683 3.309", "Ga 0.000 1.842 3.946", "Ga -1.587 4.591 3.946", "Ga 3.183 1.837 3.934", "Ga 1.587 4.591 3.946", "N 0.000 1.841 5.892", "N -1.589 4.593 5.892", "N 3.183 1.838 5.885", "N 1.589 4.593 5.892", "Ga 1.592 0.920 6.531", "Ga 4.773 0.920 6.531", "Ga 0.000 3.676 6.539", "Ga 3.183 3.675 6.531", "N 1.592 0.920 8.479", "N 4.774 0.920 8.479", "N 0.000 3.676 8.484", "N 3.183 3.676 8.479", "Ga 0.000 1.838 9.124", "Ga -1.592 4.596 9.124", "Ga 3.183 1.839 9.123", "Ga 1.592 4.596 9.124", "N 0.000 1.839 11.070", "N -1.591 4.596 11.071", "N 3.183 1.839 11.070", "N 1.592 4.596 11.071", "Ga 1.592 0.920 11.714", "Ga 4.774 0.920 11.713", "Ga 0.000 3.677 11.714", "Ga 3.183 3.677 11.714", "N 1.592 0.921 13.660", "N 4.774 0.921 13.660", "N 0.000 3.677 13.661", "N 3.183 3.677 13.661", "Ga 0.000 1.839 14.304", "Ga -1.591 4.596 14.303", "Ga 3.183 1.839 14.304", "Ga 1.592 4.596 14.303", "N 0.000 1.839 16.251", "N -1.592 4.597 16.250", "N 3.183 1.839 16.251", "N 1.592 4.597 16.250", "Ga 1.592 0.922 16.896", "Ga 4.774 0.922 16.896", "Ga 0.000 3.678 16.889", "Ga 3.183 3.677 16.894", "N 1.591 0.922 18.845", "N 4.774 0.922 18.845", "N 0.000 3.678 18.832", "N 3.183 3.676 18.840", "Ga 0.000 1.847 19.485", "Ga -1.588 4.593 19.481", "Ga 3.183 1.841 19.491", "Ga 1.589 4.593 19.481", "N 0.000 1.854 21.432", "N -1.587 4.590 21.423", "N 3.182 1.843 21.445", "N 1.586 4.590 21.423", "Ga 1.580 0.913 22.068", "Ga 4.784 0.913 22.068", "Ga 0.000 3.686 22.117", "Ga 3.182 3.691 22.072", "N 1.528 0.857 23.984", "N 4.836 0.857 23.984", "N 0.000 3.736 24.069", "N 3.182 3.770 24.010", "Zn -0.002 1.848 24.764", "Ga -1.608 4.608 24.721", "In 3.181 1.838 24.817", "Ga 1.607 4.608 24.721", "N -0.001 1.737 26.744", "N -1.677 4.645 26.674", "N 3.182 1.835 26.946", "N 1.676 4.645 26.674", "Ga 1.549 0.898 27.455", "Ga 4.814 0.899 27.455", "In -0.001 3.678 27.489", "Ga 3.182 3.719 27.439", "N 1.502 0.852 29.403", "N 4.862 0.852 29.403", "N -0.001 3.669 29.639", "N 3.182 3.780 29.388", "Ga -0.001 1.788 30.146", "Ga -1.625 4.604 30.156", "In 3.182 1.834 30.172", "Ga 1.623 4.604 30.156", "N -0.001 1.720 32.093", "N -1.687 4.636 32.099", "N 3.181 1.829 32.324", "N 1.684 4.637 32.099", "Ga 1.557 0.891 32.846", "Ga 4.805 0.891 32.846", "In -0.001 3.664 32.871", "Ga 3.181 3.702 32.851", "N 1.497 0.856 34.791", "N 4.866 0.856 34.791", "N -0.002 3.666 35.022", "N 3.181 3.773 34.794", "Ga -0.002 1.791 35.543", "Ga -1.625 4.604 35.544", "In 3.181 1.828 35.568", "Ga 1.622 4.604 35.544", "N -0.002 1.723 37.488", "N -1.686 4.641 37.488", "N 3.181 1.830 37.717", "N 1.683 4.641 37.488", "Ga 1.558 0.893 38.240", "Ga 4.804 0.893 38.240", "In -0.002 3.668 38.264", "Ga 3.181 3.705 38.239", "N 1.499 0.860 40.184", "N 4.864 0.860 40.184", "N -0.002 3.669 40.414", "N 3.181 3.775 40.184", "Ga -0.002 1.794 40.933", "Ga -1.626 4.607 40.933", "In 3.181 1.832 40.968", "Ga 1.623 4.607 40.933", "N -0.001 1.725 42.877", "N -1.687 4.644 42.877", "N 3.181 1.833 43.123", "N 1.684 4.644 42.877", "Ga 1.552 0.893 43.635", "Ga 4.811 0.893 43.635", "In -0.002 3.671 43.646", "Ga 3.181 3.715 43.635", "N 1.486 0.856 45.582", "N 4.878 0.856 45.582", "N -0.001 3.672 45.788", "N 3.182 3.793 45.582", "Ga -0.001 1.810 46.339", "Ga -1.614 4.604 46.339", "In 3.182 1.835 46.309", "Ga 1.612 4.604 46.339"]}, "notes_on_the_results": {"warnings": ["The clean cell has a built-in field, so its band edges are followed to the boundary, and in r²SCAN its offsets change by 0.05 eV for each Å by which that is placed differently.", "The cell's built-in field acts on any carriers that the dopant frees, so its values depend on the layers' thickness."]}, "run_times": ["r²SCAN relaxation in our DFT code, 31 runs (144 atoms): 91 to 505 s each on 16 vCPUs (AMD EPYC).", "search of the dopant's sites with the learned potential PET-MAD (144 atoms): 144 s on 16 vCPUs (Intel Xeon).", "r²SCAN single point in our DFT code, 21 runs (4 to 144 atoms): 7 to 634 s each on 16 vCPUs (AMD EPYC).", "run in our DFT code that needed a larger machine, 8 runs (144 atoms): 536 to 983 s each on 60 vCPUs (AMD EPYC, Intel Xeon).", "r²SCAN single point in our DFT code, 8 runs (144 atoms): 516 to 1,802 s each on 60 vCPUs (AMD EPYC, Intel Xeon).", "r²SCAN single point in our DFT code, 7 runs (144 atoms): 274 to 367 s each on 32 vCPUs (AMD EPYC).", "HSE06 single point in our DFT code, 4 runs (144 atoms): 105 to 397 s each on 32 vCPUs (AMD EPYC).", "HSE06 single point in our DFT code, 6 runs (144 atoms): 291 to 1,310 s each on 60 vCPUs (AMD EPYC, Intel Xeon).", "run in our DFT code that needed a larger machine, 2 runs (144 atoms): 634 to 882 s each on 32 vCPUs (AMD EPYC).", "r²SCAN band edges of a bulk crystal in our DFT code, 4 runs (4 to 16 atoms): 6 to 20 s each on 16 vCPUs (AMD EPYC).", "HSE06 band edges of a bulk crystal in our DFT code, 2 runs (4 to 16 atoms): 10 to 43 s each on 16 vCPUs (AMD EPYC)."]}